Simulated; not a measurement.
{"formula": "Li6HgI8", "space_group": "Fm-3m", "property": "electric field gradients and quadrupole couplings", "method": {"name": "r²SCAN+rVV10", "program": "dft", "known_error": "In our tests on 74 crystals, 83 quadrupole couplings of various elements lay typically 10% from the measured ones, and within 25% four times in five, though small ones can be far off."}, "notes": ["The gradients are for atoms at rest. Vzz is the tensor's principal value of largest size. A coupling is the size of eQVzz/h, for the isotope's tabulated quadrupole moment Q (Stone, IAEA, INDC(NDS)-0833, 2021). A site's number counts its element's sites in the structure's order.", "Spin–orbit coupling is left out, which can move the gradients at and beside Hg and I. In our tests it moved some heavy elements' by next to nothing, and Bi's in Bi₂Se₃ by over half.", "The remaining notes are on the crystal's structure and ground state.", "The gap of a halide in r²SCAN+rVV10 is typically 25 to 35% too narrow, by our tests.", "With spin–orbit coupling a gap in r²SCAN+rVV10 is usually too narrow, so it needn't be nearer the real one than the gap without."], "caution": "Some of these results are doubtful; see the notes after them.", "values": {"sites": {"Li": {"Vzz_1e21_V_per_m2": -0.006, "asymmetry": 0.85, "isotope": "7Li", "quadrupole_coupling_size_MHz": 0.0055, "highest_NQR_line_MHz": 0.0031}, "Hg": {"Vzz_1e21_V_per_m2": 0.0}, "I1": {"Vzz_1e21_V_per_m2": 0.0}, "I2": {"Vzz_1e21_V_per_m2": 13.6, "asymmetry": 0.0, "Vzz_axis": "along ⟨100⟩ (towards a neighbouring Hg)", "isotope": "127I", "quadrupole_coupling_size_MHz": 226, "highest_NQR_line_MHz": 67.9}}}, "structure": {"cell": {"a": 11.969}, "sites": [["Li", "24d", 0, 0.25, 0.25], ["Hg", "4a", 0, 0, 0], ["I", "8c", 0.25, 0.25, 0.25], ["I", "24e", 0.252, 0, 0]], "relaxed_in": "r²SCAN+rVV10", "starting_structure": "a calculated one from the Open Quantum Materials Database"}, "ground_state": {"method": "r²SCAN+rVV10", "program": "dft", "energy_above_hull_meV_per_atom": 13, "magnetic_order": "none"}, "notes_on_the_results": {"notes": ["By Löwdin's projections, I2's p orbital along the axis of Vzz holds 1.81 electrons, and the two across it 1.90 each on average. These counts move charge from anions to cations, so they compare only between sites with like neighbours, and to about 0.03 electron. In our tests an imbalance of under 0.2 electron followed the gradient poorly.", "Where the asymmetry is near 1, Vzz's sign and axis say little."]}, "run_times": {"this_property": ["r²SCAN+rVV10 single point with electric field gradients (15 atoms, 5×5×5 k-mesh): 25 s on 4 vCPUs (Intel Xeon).", "r²SCAN+rVV10 single point (15 atoms, 5×5×5 k-mesh): 30 s on 4 vCPUs (Intel Xeon).", "Together these used 3.7 vCPU-minutes."]}}